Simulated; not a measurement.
{"formula": "HgIn2S4", "space_group": "Fd-3m", "property": "relaxed structure and ground state", "method": {"name": "r²SCAN", "program": "dft", "spin_orbit_shift_from": {"band gap": "r²SCAN+SOC", "formation energy": "r²SCAN+SOC"}, "in_general": "The crystal is relaxed with density functional theory in a plane-wave PAW code, using r²SCAN, a meta-GGA functional, with spin. DFT starts from a learned potential's guess (PET-MAD or PET-OMat) where that lies near the starting structure, and from the starting structure too where the guess goes far. A few collinear magnetic orders are tried wherever a moment survives, and the relaxation keeps the starting symmetry unless such an order lowers it. All this is at 0 K, for perfectly ordered crystals, without zero-point energy, spin–orbit coupling, a Hubbard U or long-range dispersion forces."}, "values": {"volume_Å3_per_atom": 23.4, "density_g_per_cm3": 5.66, "formation_energy_eV_per_atom": -0.644, "cohesive_energy_eV_per_atom": 3.08, "band_gap_eV": 0.93, "least_direct_gap_eV": 1.2, "formation_energy_with_spin_orbit_eV_per_atom": -0.646, "band_gap_with_spin_orbit_eV": 0.93, "magnetic_order": "none"}, "structure": {"origin_choice": 2, "cell": {"a": 10.943}, "sites": [["Hg", "8a", 0.125, 0.125, 0.125], ["In", "16d", 0.5, 0.5, 0.5], ["S", "32e", 0.2601, 0.2601, 0.2601]], "relaxed_in": "r²SCAN", "starting_structure": "a measured one from the Crystallography Open Database", "before_relaxation": {"space_group": "Fd-3m", "origin_choice": 2, "cell": {"a": 10.812}, "sites": [["Hg", "8a", 0.125, 0.125, 0.125], ["In", "16d", 0.5, 0.5, 0.5], ["S", "32e", 0.263, 0.263, 0.263]]}}, "measured": ["Measured at an unlisted temperature: a = 10.812 Å (Hahn and Klingler, Zeitschrift für anorganische und allgemeine Chemie, 1950; COD 9012324). The relaxed volume is 3.7% larger. In the measured cell, the relaxed fractional coordinates put every atom within 0.06 Å of its measured place."], "notes_on_the_results": {"notes": ["Relaxed HgIn₂S₄: space group Fd-3m, 14 atoms in the primitive cell, 23.40 Å³ per atom, 5.66 g/cm³", "Neighbours: Hg has 4 S at 2.56 Å [HgS₄ tetrahedron]. In has 6 S at 2.63 Å [InS₆ octahedron, angles 85 to 95°]. S has 1 Hg at 2.56 Å and 3 In at 2.63 Å. The shortest In–In distance is 3.87 Å.", "Formation energy: −0.644 eV per atom, from solid Hg (space group R-3m), tetragonal In (space group I4/mmm) and orthorhombic S₈ (space group Fddd).", "Magnetism: no moments survive from a start with parallel spins.", "Band gap (r²SCAN): 0.93 eV, indirect, from a point near k = (0.56, 0.56, 0) to Γ. The least direct gap is 1.20 eV, at Γ. Here k is in the reciprocal axes of the conventional cell.", "Band gap in r²SCAN, with spin–orbit coupling: 0.93 eV, against 0.93 eV without it. With it the least direct gap is 1.16 eV.", "In r²SCAN the coupling lowers the formation energy by 0.002 eV per atom, to −0.646."]}, "run_times": {"this_calculation": ["r²SCAN single point, 4 runs (14 atoms): from 9 s (5×5×5 k-mesh) to 11 s (4×4×4 k-mesh) on 4 vCPUs (Intel Xeon), summing to 40 s.", "r²SCAN relaxation (14 atoms, 4×4×4 k-mesh, 4 steps): 13 s on 4 vCPUs (Intel Xeon).", "r²SCAN single point with band energies, 2 runs (14 atoms, 4×4×4 k-mesh): 11 s (bands at 9 k-points) and 18 s (bands at 33 k-points) on 4 vCPUs (Intel Xeon).", "r²SCAN+SOC single point with band energies (14 atoms, 4×4×4 k-mesh, bands at 7 k-points): 9 s on 16 vCPUs (Intel Xeon).", "Together these used 7.9 vCPU-minutes."]}}